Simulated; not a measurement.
{"formula": "LaV0.25Ti0.75O3", "space_group": "Pnma", "property": "random alloy", "of": {"alloy": "LaV1-xTixO3", "x": 0.75}, "method": {"name": "r²SCAN+U (U = 1.4 eV on Ti and 1 eV on V) on a special quasirandom cell of 80 atoms, at 0 K and without the entropy of mixing; the gap is HSE06's without spin–orbit coupling, from that cell's highest filled level to its lowest empty one", "program": "The DFT code, and icet 4.0 for the arrangement", "known_error": "In our tests on seven magnetic oxides of Ti or V, HSE06's gap was 0.9 to 2.2 eV wider than the measured one."}, "notes": ["The gap is that of one small arrangement, whose outermost levels may lie on a few atoms, so it can differ in a larger cell.", "In our tests two codes' mixing energies differed by up to 1.3 meV per atom, which here would be 0.03 eV in the interaction parameter.", "HSE06 can hold up the moments of an open d shell, and open a false gap in a compound that is really a metal, or make a real gap far too wide.", "r²SCAN+U can choose the wrong magnetic order for an end member, or give one to a crystal that really has none.", "The cell holds only 4 V atoms, so it is a rough stand-in for a random alloy.", "The distances are means over each shared site's 6 nearest atoms.", "The formation energy is relative to double hcp La, Ti's fitted energy, V's fitted energy and O₂'s fitted energy."], "caution": "Some of these results are doubtful; see the notes after them.", "values": {"band_gap_eV": 1.33, "mixing_energy_meV_per_atom": -8.5, "interaction_parameter_eV_per_shared_site": -0.226, "formation_energy_eV_per_atom": -3.508, "net_spin_moment_μB_per_atom": null, "mean_sizes_of_spin_moments_in_atomic_spheres_μB": {"Ti": 0.44, "V": 2.02}, "density_g_per_cm3": 6.24, "volume_Å3_per_atom": 12.53, "volume_above_vegards_law_percent": 0.3, "mean_nearest_neighbour_distances_Å": {"V–O": 2.09, "Ti–O": 2.02}}, "structure": {"cell": {"a": 5.627, "b": 7.965, "c": 5.592}, "sites": [["La", "4c", 0.0409, 0.25, 0.4934], [{"V": 0.25, "Ti": 0.75}, "4a", 0, 0, 0], ["O", "4c", 0.4808, 0.25, 0.5816], ["O", "8d", 0.2116, 0.5429, 0.7072]], "relaxed_in": "r²SCAN+U", "starting_structure": "one between the relaxed LaVO3 and LaTiO3, both begun in the structure of LaVO3, which is a measured one from the Crystallography Open Database"}, "ground_state": {"method": "r²SCAN+U", "program": "dft", "energy_above_hull_meV_per_atom": 8}, "notes_on_the_results": {"notes": ["Among measured and predicted phases the hull is of LaTiO3 (Pnma) and La2TiVO6 (P2_1/c), and lies 16 meV per atom below the end members in this structure, from which the mixing energy is taken.", "The cell's spins were started in the antiferromagnetic order that was found for LaTiO3, with its ions' orbitals filled as in the end members. No other start was tried, so a lower state may exist, and a real alloy's spins may be disordered. The mixing energy is taken from each end member's own lowest state, which for LaVO3 is antiferromagnetic.", "The cell's net moment of 0.05 μB per atom doesn't count as a value, since it depends on how this one arrangement shares the atoms between the two directions of spin.", "A U can give moments to a compound with one d electron that really has none, as it does the metal SrVO₃, and VO₂, whose ions really pair. An end member here has similarly small moments, so the alloy's values may share that doubt.", "The structure is the supercell's average, in LaVO3's symmetry, and the atoms lie up to 0.13 Å from its sites. A learned potential took the relaxation's first steps, and DFT finished it."]}, "run_times": {"this_property": ["r²SCAN+U single point, 10 runs (20 atoms): from 9 s (36 k-points, light settings) to 75 s (36 k-points, spin-polarised) on 4 vCPUs, summing to 5.2 min.", "r²SCAN+U single point, 17 runs (spin-polarised, light settings): from 11 s (20 atoms, 36 k-points) to 28 s (40 atoms, 16 k-points) on 16 vCPUs, summing to 5.8 min.", "r²SCAN+U search for the lowest filling of the orbitals, 6 runs (20 atoms, spin-polarised, light settings): from 71 s to 5.2 min (both of those: 18 k-points) on 4 vCPUs, summing to 14 min.", "r²SCAN+U relaxation, 4 runs (20 atoms, 36 k-points, spin-polarised): from 51 s (5 steps) to 4.1 min (14 steps) on 4 vCPUs (Intel Xeon), summing to 7.8 min.", "r²SCAN+U relaxation, 2 runs (20 atoms, 150 k-points, spin-polarised, 2 steps): 4 to 8 s each on one H100 GPU.", "r²SCAN+U single point with band energies (20 atoms, 150 k-points, bands at 144 k-points, spin-polarised): 49 s on 16 vCPUs (Intel Xeon).", "r²SCAN+U single point with band energies, 2 runs (20 atoms, 150 k-points, spin-polarised): 47 s (bands at 30 k-points) and 94 s (bands at 52 k-points) on 4 vCPUs.", "The learned potential PET-MAD, first guess at the structure, which DFT may not use (20 atoms): 12 s on 4 vCPUs (AMD EPYC).", "r²SCAN+U single point, 7 runs (20 atoms): from 26 s (72 k-points, light settings) to 94 s (36 k-points, spin-polarised) on 4 vCPUs (Intel Xeon), summing to 5.7 min.", "r²SCAN+U single point, 29 runs (spin-polarised): from 8 s (20 atoms, 80 k-points, light settings) to 15 min (80 atoms, 48 k-points) on 16 vCPUs, summing to 31 min.", "r²SCAN+U relaxation, 7 runs (spin-polarised): from 16 s (20 atoms, 36 k-points, 6 steps) to 7.9 min (80 atoms, 12 k-points, 7 steps) on 16 vCPUs, summing to 13 min.", "r²SCAN+U single point with band energies, 4 runs (spin-polarised): from 33 s (20 atoms, 150 k-points, bands at 43 k-points) to 26 min (80 atoms, 48 k-points, bands at 120 k-points) on 16 vCPUs (Intel Xeon), summing to 47 min.", "The learned potential PET-OMat, relaxations of the shaken end members, with the choice of their supercell (80 atoms): 42 s on 4 vCPUs (AMD EPYC).", "icet and the learned potential PET-OMat, search for a special quasirandom structure, and its relaxation to start DFT from (80 atoms): 42 s on 4 vCPUs (AMD EPYC).", "r²SCAN+U relaxation, unconverged (80 atoms, 12 k-points, spin-polarised, 6 steps): 14 min on 16 vCPUs (Intel Xeon).", "HSE06 single point with band energies (80 atoms, 8 k-points, bands at 2 k-points, spin-polarised): 8.9 min on 32 vCPUs (Intel Xeon).", "Together these used 37 vCPU-hours and 13 s of an H100.", "Its runs, timed or not, include those on its pure end members."]}}